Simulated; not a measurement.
{"formula": "TaVP4", "space_group": "Cm", "property": "Bader charges", "method": {"name": "r²SCAN, with Bader's analysis of the density", "program": "our DFT code", "known_error": "In our tests on over 100 crystals, our DFT code's and VASP's mean charges of an element differed by 0.01 e in the median, and by about 0.3 e at most, in perchlorates, where our DFT code's match a calculation with all the electrons."}, "notes": ["Sites are numbered by element in the order of the structure's list, and are given only where an element's atoms differ by 0.05 e or more.", "A Bader charge is not an oxidation state: in a salt it's usually smaller, and in an alloy it also counts how the atoms share the space.", "Our own script averages the atoms' charges, and gives any maximum of the density on a bond between two like atoms of a non-metal or metalloid to those atoms.", "Electrons between the atoms, as in an electride, count as an atom's unless the density has a maximum there.", "The values leave out spin–orbit coupling."], "values": {"mean_charges_e": {"Ta": 1.54, "V": 1.25, "P": -0.7}, "charges_of_unlike_sites_e": {"P1": -0.51, "P2": -0.55, "P3": -0.82, "P4": -0.92}, "mean_basin_volumes_Å3": {"Ta": 12.3, "V": 8.9, "P": 16.9}}, "structure": {"cell": {"a": 8.641, "b": 3.205, "c": 7.362, "beta": 119.24}, "sites": [["Ta", "2a", 0, 0, 0], ["V", "2a", 0.3162, 0, 0.3992], ["P", "2a", 0.0138, 0, 0.6598], ["P", "2a", 0.2891, 0, 0.7146], ["P", "2a", 0.5641, 0, 0.307], ["P", "2a", 0.7625, 0, 0.1128]], "relaxed_in": "r²SCAN", "starting_structure": "a calculated one from the Open Quantum Materials Database"}, "ground_state": {"method": "r²SCAN", "program": "our DFT code", "energy_above_hull_meV_per_atom": 23, "magnetic_order": "none"}, "run_times": {"this_property": ["Our DFT code, r²SCAN single point with Bader charges (6 atoms, 1,080 k-points): 36 s on 4 vCPUs (AMD EPYC)."]}}